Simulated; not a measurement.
{"formula": "Ba2Pt6GaAs", "space_group": "R-3m", "property": "electric field gradients and quadrupole couplings", "method": {"name": "r²SCAN", "program": "dft", "known_error": "In our tests on 74 crystals, 83 quadrupole couplings of various elements lay typically 10% from the measured ones, and within 25% four times in five, though small ones can be far off."}, "notes": ["The gradients are for atoms at rest. Vzz is the tensor's principal value of largest size. A coupling is the size of eQVzz/h, for the isotope's tabulated quadrupole moment Q (Stone, IAEA, INDC(NDS)-0833, 2021).", "Spin–orbit coupling is left out, which can move the gradients at and beside Pt. In our tests it moved some heavy elements' by next to nothing, and Bi's in Bi₂Se₃ by over half."], "caution": "Some of these results are doubtful; see the notes after them.", "values": {"sites": {"Ba": {"Vzz_1e21_V_per_m2": -7.15, "asymmetry": 0.0, "isotope": "137Ba", "quadrupole_coupling_size_MHz": 40.8, "highest_NQR_line_MHz": 20.4}, "Pt": {"Vzz_1e21_V_per_m2": null}, "Ga": {"Vzz_1e21_V_per_m2": -11.3, "asymmetry": 0.0, "isotope": "69Ga", "quadrupole_coupling_size_MHz": 46.5, "highest_NQR_line_MHz": 23.3}, "As": {"Vzz_1e21_V_per_m2": -0.27, "asymmetry": 0.0, "Vzz_axis": "along c", "isotope": "75As", "quadrupole_coupling_size_MHz": 2.06, "highest_NQR_line_MHz": 1.03}}}, "structure": {"cell": {"a": 6.691, "c": 16.932}, "sites": [["Ba", "6c", 0, 0, 0.2897], ["Pt", "18h", 0.1345, 0.8655, 0.1177], ["Ga", "3a", 0, 0, 0], ["As", "3b", 0, 0, 0.5]], "relaxed_in": "r²SCAN", "starting_structure": "a calculated one from the Alexandria database"}, "ground_state": {"method": "r²SCAN", "program": "dft", "energy_above_hull_meV_per_atom": 53, "magnetic_order": "none"}, "notes_on_the_results": {"notes": ["In 10²¹ V/m², Vzz comes out as −18.5 (asymmetry 0.98) at Pt. That isn't given as a value, since it's what is left of large parts that cancel, on which our codes have disagreed.", "At As, a coarser mesh of k-points changes the gradient by 13%.", "By Löwdin's projections, As's p orbital along the axis of Vzz holds 1.26 electrons, and the two across it 1.22 each on average. These counts move charge from anions to cations, so they compare only between sites with like neighbours, and to about 0.03 electron. In our tests an imbalance of under 0.2 electron followed the gradient poorly.", "At Ba and Ga, a coarser mesh of k-points may change the gradient by up to a quarter, or by 0.04 × 10²¹ V/m² where it is small.", "Where the asymmetry is near 1, Vzz's sign and axis say little."]}, "run_times": {"this_property": ["r²SCAN single point with electric field gradients, 2 runs (10 atoms): 16 s (1,024 k-points) and 21 s (12×12×12 k-mesh) on 16 vCPUs (AMD EPYC).", "r²SCAN single point (10 atoms, 432 k-points): 21 s on 4 vCPUs (AMD EPYC).", "Together these used 11 vCPU-minutes."]}}